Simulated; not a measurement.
{"formula": "CsCu2Br3", "space_group": "Cmcm", "property": "surface energy and band edges", "of": {"face": "(0 1 0)", "termination": "Cs, with Br at 0.44 Å beneath it as cut"}, "method": {"name": "r²SCAN+rVV10 on a slab, with HSE06 for the band edges that are marked so", "program": "dft", "known_error": "In our tests on ten faces, ionisation energies were on average 0.4 eV off in HSE06 and 0.8 in r²SCAN, and up to 1.1 and 1.7 too low (MgO), and seven faces' affinities 0.3 and 0.4 eV off on average, and up to 0.9 and 1.2; the surface energy is untested."}, "notes": ["The cut breaks 14.6 Cs–Br (3.76 to 3.77 Å) bonds per nm², for the two new faces together.", "The slab is bare and stoichiometric. A learned potential (PET-OMat) chose its cut and starting positions, from which r²SCAN+rVV10 relaxed it, with its middle held. A reconstruction may have been missed.", "The remaining notes are on the crystal's structure and ground state.", "r²SCAN binds monovalent Cu in halides too weakly against divalent Cu and the metal, by 0.3 to 0.5 eV for each Cu atom in our tests against measurement. So it makes the real CuCl, CuBr and CuI unstable, and halides with less Cu too stable.", "r²SCAN+rVV10 puts Cu's and Ag's filled d levels too high, so such a compound's gap is typically 1 to 2 eV too narrow, and can close."], "caution": "The crystal's structure or ground state is in some doubt; see the notes after the results.", "values": {"surface_energy_J_per_m2": 0.19, "ionisation_energy_eV": 4.43, "electron_affinity_eV": 2.55, "ionisation_energy_hse06_eV": 5.35, "electron_affinity_hse06_eV": 2.27, "gap_at_face_eV": 1.88, "tensile_surface_stress_averaged_over_directions_N_per_m": 0.0, "outer_atoms_move_out_from_slab_middle_A": {"Cs": -0.46}}, "structure": {"cell": {"a": 9.556, "b": 12.222, "c": 5.733}, "sites": [["Cs", "4c", 0, 0.1679, 0.25], ["Cu", "8e", 0.365, 0, 0], ["Br", "4c", 0, 0.6316, 0.25], ["Br", "8g", 0.2201, 0.8839, 0.25]], "relaxed_in": "r²SCAN+rVV10", "starting_structure": "a measured one from the Crystallography Open Database", "slab": {"atoms": 36, "thickness_A": 18.3, "surface_cell": {"a": 5.73, "b": 9.56, "gamma": 90.0}}}, "ground_state": {"method": "r²SCAN+rVV10", "program": "dft", "energy_above_hull_meV_per_atom": 1, "magnetic_order": "none"}, "notes_on_the_results": {"notes": ["Another cut of this face gives 0.36 J/m².", "The remaining notes are on the crystal's structure and ground state.", "Its volume ends 5% smaller than in the measured structure from which it began, which is beyond the usual error."]}, "run_times": {"this_property": ["The learned potential PET-OMat, first guess at the structure, which DFT may not use (12 atoms): 8 s on 4 vCPUs (AMD EPYC).", "The learned potential PET-OMat, screening and relaxations of candidate slabs, 3 runs (at most 128 atoms): from 70 s (1 face) to 10 min (12 faces) on 16 vCPUs (AMD EPYC), summing to 13 min.", "r²SCAN+rVV10 relaxation in a fixed cell, 9 runs (cell with vacuum): from 14 s (24 atoms, 6 k-points, 5 steps) to 1.8 min (72 atoms, 4 k-points, 7 steps) on 16 vCPUs (AMD EPYC), summing to 5.0 min.", "r²SCAN+rVV10 single point, 8 runs (cell with vacuum): from 10 s (24 atoms, 12 k-points) to 59 s (72 atoms, 6 k-points) on 16 vCPUs (AMD EPYC), summing to 3.4 min.", "r²SCAN+rVV10 single point, 8 runs: from 10 s (12 atoms, 48 k-points) to 37 s (24 atoms, 12 k-points, cell with vacuum) on 4 vCPUs (AMD EPYC), summing to 3.4 min.", "r²SCAN+rVV10 single point with band energies, 4 runs (cell with vacuum): from 33 s (36 atoms, 12 k-points, bands at 18 k-points) to 2.2 min (72 atoms, 6 k-points, bands at 14 k-points) on 16 vCPUs (AMD EPYC), summing to 4.6 min.", "r²SCAN+rVV10 single point with band energies (12 atoms, 36 k-points, bands at 1 k-point): 8 s on 4 vCPUs (AMD EPYC).", "HSE06 single point, 5 runs: from 17 s (12 atoms, 36 k-points) to 2.9 min (48 atoms, 4 k-points, cell with vacuum) on 16 vCPUs (AMD EPYC), summing to 5.4 min.", "Together these used 8.6 vCPU-hours.", "These runs were for 5 cuts of its faces together."]}}